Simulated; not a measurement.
{"formula": "La6AgZn3", "space_group": "P2_1/m", "property": "plasma frequency and Fermi velocity", "method": {"name": "r²SCAN", "program": "The DFT code and BoltzTraP2 26.3.1", "known_error": "In our tests on 28 metals, its plasma frequencies missed the measured ones by 13% in the median and were mostly too high, most of all in the magnets Fe and FeSn, at 1.7 and 2.6 times the measured."}, "notes": ["BoltzTraP2 interpolated the bands from 2075 irreducible k-points. The sums over the Fermi surface are at 300 K, without spin–orbit coupling. The plasma frequency is Drude's, unscreened. All electrons are taken to have one mean free path λ, which isn't calculated. Correlations that make electrons heavier are left out."], "values": {"plasma_frequency_eV": 1.76, "rms_fermi_velocity_1e5_m_per_s": 1.91, "resistivity_times_mean_free_path_1e-16_ohm_m2": 33.5, "lowest_plasma_frequency_eV": 1.59, "highest_plasma_frequency_eV": 1.97, "resistivity_times_mean_free_path_along_best_axis_1e-16_ohm_m2": 28.3, "resistivity_times_mean_free_path_along_worst_axis_1e-16_ohm_m2": 38.5}, "structure": {"cell": {"a": 9.336, "b": 5.344, "c": 11.901, "beta": 108.71}, "sites": [["La", "2e", 0.027, 0.25, 0.4081], ["La", "2e", 0.2301, 0.25, 0.9942], ["La", "2e", 0.3784, 0.25, 0.3613], ["La", "2e", 0.4068, 0.25, 0.6271], ["La", "2e", 0.6654, 0.25, 0.1943], ["La", "2e", 0.8528, 0.25, 0.8267], ["Ag", "2e", 0.5479, 0.25, 0.9103], ["Zn", "2e", 0.1125, 0.25, 0.7126], ["Zn", "2e", 0.7359, 0.25, 0.5269], ["Zn", "2e", 0.9671, 0.25, 0.1258]], "relaxed_in": "r²SCAN", "starting_structure": "a calculated one from the Alexandria database"}, "ground_state": {"method": "r²SCAN", "program": "dft", "energy_above_hull_meV_per_atom": 39, "magnetic_order": "none"}, "notes_on_the_results": {"notes": ["The plasma frequency is 1.97 eV along b, 1.70 at 19° from [101] and 1.59 at 4° from [10−1], with a root mean square of 1.76. On their own k-mesh, these sums have 0.92 states per eV and atom at the Fermi level.", "The resistivity times λ is 28.3 × 10⁻¹⁶ Ω m² along b, 35.5 at 16° from the normal to the bc plane and 38.5 at 16° from c, with a harmonic mean of 33.5."]}, "run_times": {"this_property": ["r²SCAN single point with band energies, 10 runs (20 atoms, 96 k-points): from 36 s (bands at 109 k-points) to 4.8 min (bands at 1,038 k-points) on 16 vCPUs, summing to 21 min.", "BoltzTraP2, band interpolation and Boltzmann transport, 5 runs (20 atoms, 13 bands): from 2 s (44 irreducible k-points) to 18 s (2,075 irreducible k-points) on 4 vCPUs (AMD EPYC), summing to 30 s.", "Together these used 5.7 vCPU-hours."]}}